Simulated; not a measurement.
{"property": "adsorption energy", "adsorbate": "C4F6", "adsorbate_name": "hexafluorobutadiene", "adsorbate_formula": "C4F6", "surface": "bare β-Ga₂O₃(010)", "series": ["Adsorption of C4F6 on bare oxides, changing the oxide", "Adsorption of C4F6 on β-Ga₂O₃(010), changing how the surface is ended"], "definition": "The energy of the slab with one adsorbate, less those of the relaxed clean slab and the free adsorbate, so that a negative one means binding. It has no zero-point, thermal or spin–orbit term.", "method": "Plane-wave PAW DFT, with a dipole correction and Gaussian smearing of 0.01 eV, extrapolated to none. r²SCAN+rVV10 relaxed the slabs at a cutoff of 570 eV with the Γ point. rev-vdW-DF2, RPBE-D3, HSE06-D3 and ωB97M-V are self-consistent single points on those structures, at 510 eV (570 for ωB97M-V). D3 is the dftd3 library's, with zero damping for RPBE and Becke–Johnson damping for HSE06. The free adsorbate is in a box, at Γ, relaxed from a conformer that the learned potential OrbMol chose. The DFT code's cutoffs are the middle of a smooth edge, and its single points have its search for lower electronic states. The slab's runs have no spin, and that with the adsorbate was tested for a magnetic state.", "slab": "The slab was cut from the bulk crystal, with 6 planes, of which the lowest 2 are held. Its back is bare and relaxed. Its cell has 48 Ga and 72 O, and one adsorbate on one side, which is 0.73 per nm².", "search": "The learned potential PET-MAD with D3 and another learned potential proposed poses from 240 starts and 64 further moves. DFT took a few steps in 13 trials, and went on to relax 3. The search was for the whole molecule, and didn't look for its reactions, whose products may lie much lower. Starts were put in contact, so a barrier may lie between the gas and a structure here.", "known_errors": "Against 25 measured energies of small molecules on bare MgO, TiO₂ and ZnO, r²SCAN+rVV10 passed our check. It missed them by 0.12 eV on average (20% of their mean), always binding too strongly, and changes between like cases by 0.08 eV (23%). The other methods' errors in the energies were 9% in rev-vdW-DF2, 17% in RPBE-D3, 24% in HSE06-D3 and 19% in ωB97M-V. None of those adsorbates had F, so this case counts as unchecked. In 76 adsorptions of molecules on silicon and, less often, its oxide and nitride, mostly weak ones, the mean differences from our values corrected to CCSD(T) were 8% (0.05 eV) for r²SCAN+rVV10, 10% for rev-vdW-DF2, 12% for ωB97M-V, 15% for RPBE-D3 and 17% for HSE06-D3. In 70 random cases, two searches that were at least as thorough as this one differed by over 0.05 eV in five (by up to 1.2 eV, or about 50%), and in a sixth only one of them found a minimum with the molecule whole. So a lower structure is missed in a few per cent or more. In 25 cases, 1.3 to 2 times the area moved the energy by 0.02 eV on average (1%), and 0.19 at most. In 27 cases on nine crystalline faces, a slab half as thick again moved it by 0.01 eV on average (1%) and 0.08 at most, but on rutile TiO₂(110) the thickness moved it by up to 0.3 eV (12%).", "notes": ["The energies here count from a higher, metastable form."], "adsorption_energy_eV": {"r²SCAN+rVV10": -3.0, "rev-vdW-DF2": -2.35, "RPBE-D3": -1.66, "HSE06-D3": -2.68, "ωB97M-V": -3.11}, "agreement": "The 5 functionals agree on the sign. They span 1.45 eV, or 48% of r²SCAN+rVV10's value.", "lower_product_from_another_start": {"about": "So in r²SCAN+rVV10 the whole adsorbate is at best metastable. The barrier to this wasn't calculated and may be high, and other products may lie lower.", "binding": "It is split into F (bonded to the surface's Ga) and C4F5 (bonded to the surface's Ga and O). Within the adsorbate 1 C–F bond opened. Within the slab 3 Ga–O bonds opened and 3 Ga–O bonds formed.", "energy_from_the_same_zero_eV": {"r²SCAN+rVV10": -3.83, "rev-vdW-DF2": -3.36, "RPBE-D3": -3.05, "HSE06-D3": -3.59, "ωB97M-V": -3.93}}, "in_r²SCAN+rVV10": {"geometry": {"about": "A bond here is a distance within 0.4 Å of the sum of two covalent radii, or 0.3 Å with H.", "binding": "2 of its C are each bonded to 1 O of the surface; 2 of its C are each bonded to 1 Ga of the surface; 1 of its F is bonded to 1 Ga of the surface. Within the slab 2 Ga–O bonds opened and 2 Ga–O bonds formed.", "bonds_to_the_surface": {"adsorbate C (which had bonds to 2 C and 1 F) to surface O (which had bonds to 3 Ga)": {"ang": [1.37], "bond_index_ICOBI": [1.02]}, "adsorbate C (which had bonds to 1 C and 2 F) to surface O (which had bonds to 2 Ga)": {"ang": [1.37], "bond_index_ICOBI": [1.02]}, "adsorbate C (which had bonds to 1 C and 2 F) to surface Ga (which had bonds to 3 O)": {"ang": [2.01], "bond_index_ICOBI": [0.74]}, "adsorbate C (which had bonds to 2 C and 1 F) to surface Ga (which had bonds to 4 O)": {"ang": [2.06], "bond_index_ICOBI": [0.66]}, "adsorbate F (which had bonds to 1 C) to surface Ga (which had bonds to 3 O)": {"ang": [2.01], "bond_index_ICOBI": [0.3]}}, "height_of_its_lowest_F_over_the_outermost_O_ang": 1.03, "its_most_changed_bonds_free_and_adsorbed_ang": {"C–C": [[1.333, 1.543], [1.333, 1.515], [1.437, 1.549]], "C–F": [[1.309, 1.489], [1.308, 1.371], [1.312, 1.371], [1.349, 1.377]]}, "largest_move_in_the_slab_but_for_H_ang": {"Ga": 1.5}, "shortest_distance_to_its_periodic_images_ang": 7.31}, "parts_of_the_energy_eV": {"straining_the_slab": 4.49, "straining_the_adsorbate": 7.01, "joining_the_two_in_those_shapes": -14.5}, "rVV10's_term_within_the_whole_eV": -0.61, "bader_charges_e": {"net_on_the_adsorbate's_atoms": 0.11, "at_its_closest_bonds_before_and_after": {"surface O (which had bonds to 3 Ga)": [-1.25, -1.25], "surface O (which had bonds to 2 Ga)": [-1.24, -1.25], "adsorbate C (which had bonds to 1 C and 2 F)": [1.26, 1.74], "adsorbate C (which had bonds to 2 C and 1 F)": [0.71, 1.2]}}, "dipole_of_the_free_adsorbate_debye": 1.0, "shift_of_the_vacuum_level_on_adsorption_eV": 0.46, "other_relaxed_structures": [{"binding": "2 of its C are each bonded to 1 O of the surface; 2 of its C are each bonded to 1 Ga of the surface. Within the slab 2 Ga–O bonds opened and 2 Ga–O bonds formed.", "closest_bonds": ["adsorbate C (which had bonds to 1 C and 2 F) to surface O (which had bonds to 2 Ga), 1.36 Å", "adsorbate C (which had bonds to 2 C and 1 F) to surface O (which had bonds to 3 Ga), 1.38 Å"], "energy_from_the_same_zero_eV": -2.67}], "structure": {"about": "In Å, from the slab's nearest atom, with z along the outward normal.", "cell_ang": [[11.595, 0.0, 0.0], [-2.913, 11.854, 0.0], [0.0, 0.0, 29.0]], "adsorbate": ["F 3.70 1.38 1.11", "C 2.84 0.31 1.20", "F 3.29 -0.42 2.27", "C 1.44 0.88 1.52", "F 1.52 1.36 2.80", "C 0.29 -0.14 1.33", "F -0.74 0.27 2.15", "C 0.61 -1.59 1.63", "F -0.69 -2.30 1.46", "F 0.89 -1.81 2.91"], "nearest_atoms_of_the_slab": ["O 0.00 0.00 0.00", "O 2.95 -0.47 0.08", "Ga 1.95 -2.11 0.23", "Ga -1.32 -3.43 -0.08", "Ga 0.58 2.01 0.02", "Ga 5.88 1.90 -0.29", "O 5.74 0.01 0.01", "O 0.17 -4.49 -0.01", "O 2.86 3.81 0.05", "O 4.48 1.62 -1.58", "O -2.68 -0.22 0.10", "Ga 3.04 2.78 -1.43", "O -1.29 -2.23 -1.46", "Ga 4.38 -0.38 -1.44", "O -2.90 -4.13 0.16", "O 5.71 3.63 0.08", "Ga -1.48 -0.26 -1.34", "O 1.50 1.80 -1.61", "O 1.40 -2.28 -1.51", "O 2.74 -3.81 0.12", "O -0.03 3.70 0.11", "O -1.25 1.67 -1.57"]}}, "orbital_levels_from_the_vacuum_eV": {"about": "A thin slab's edges differ from a thick crystal's, and may be those of either face. An empty level within 1.2 eV of the vacuum is left out.", "r²SCAN+rVV10": {"clean_slab_over_the_whole_zone": {"highest_filled": -6.41, "lowest_empty": -4.49}, "free_adsorbate": {"highest_filled": -6.39, "lowest_empty": -1.8}, "with_the_adsorbate_on_the_mesh": {"highest_filled": -6.83, "lowest_empty": -4.86, "shares_of_those_on_the_adsorbate": [0.01, 0.01]}}, "HSE06": {"clean_slab_over_the_whole_zone": {"highest_filled": -7.19, "lowest_empty": -4.08}, "free_adsorbate": {"highest_filled": -7.12, "lowest_empty": -1.49}, "with_the_adsorbate_on_the_mesh": {"highest_filled": -7.66, "lowest_empty": -4.53, "shares_of_those_on_the_adsorbate": [0.02, 0.01]}}}, "runs_below": "They are those on the slab with its adsorbate, and any that ran out of memory. The references' had like inputs, and are left out with their warnings. The first steps were stopped after six on purpose, which the DFT code can call a failure.", "run_times": ["relaxations with a learned potential, and not DFT (130 atoms): 36 s on one shared H100.", "search for poses with the learned potential PET-MAD-S 1.6.0 and D3 (130 atoms): 1,959 s on 16 vCPUs (AMD EPYC).", "r²SCAN+rVV10 first steps from several poses in the DFT code, 4 runs (130 atoms): 234 to 426 s each on 8 vCPUs (AMD EPYC).", "r²SCAN+rVV10 relaxation, 3 runs (130 atoms): 97 to 233 s each on 8 vCPUs (AMD EPYC, Intel Xeon).", "r²SCAN+rVV10 single point, 3 runs (130 atoms): 201 to 352 s each on 8 vCPUs (AMD EPYC, Intel Xeon).", "rev-vdW-DF2 and RPBE single points, 2 runs (130 atoms): 43 to 103 s each on 8 vCPUs (AMD EPYC, Intel Xeon).", "HSE06 single point, 2 runs (130 atoms): 400 to 1,037 s each on 8 vCPUs (AMD EPYC, Intel Xeon).", "ωB97M-V single point, 2 runs (130 atoms): 1,790 to 1,835 s each on 8 vCPUs (AMD EPYC, Intel Xeon)."]}